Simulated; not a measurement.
{"formula": "Ca3SbBO3", "space_group": "P6_3/mmc", "property": "point defect", "of": {"defect": "C on Sb's site"}, "method": {"name": "r²SCAN supercell at one k-point, searched from several starting structures in PBEsol, corrected for its size, and set against HSE06's band edges", "program": "VASP 6.6.1, with our DFT code for the band edges and the permittivity, and pydefect 0.10.1 for the correction", "known_error": "Twenty-four acceptors' levels were 0.26 eV from measured ones on average, and mostly too deep; formation energies were 0.5 eV off for Schottky and Frenkel pairs, nearly all in halides, and a like calculation of neutral oxygen vacancies was 0.8 eV off."}, "notes": ["Charges from +3 to −1 were calculated, in a supercell of 64 atoms whose images lie 10.3 Å apart. There, at one mean-value k-point, away from Γ, VASP relaxed 19 defect structures with PBEsol, and then, with r²SCAN, the best at each charge that the defect held. A relaxation stops, often at its first step in the second functional, once it is predicted to gain under 4 meV more in the first or 8 meV in the second, and that gain is counted. One that runs out of steps may have up to 50 meV left. The size correction (after Kumagai and Oba) uses a static permittivity of 10.0 to 13.8 by axis.", "O₂ is taken as no richer than at 1000 K and 1 bar, and all else is at 0 K.", "The remaining notes are on the crystal's structure and ground state.", "The gap in r²SCAN is typically 20 to 30% too narrow, by our tests.", "With spin–orbit coupling a gap in r²SCAN is usually too narrow, so it needn't be nearer the real one than the gap without."], "caution": "Some of these results are doubtful; see the notes after them.", "values": {"host_band_gap_eV": 2.89, "stable_charges": [2, 1, 0, -1], "transition_levels": [{"charges": "+2/+1", "above_valence_band_eV": 0.03, "below_conduction_band_eV": 2.87}, {"charges": "+1/0", "above_valence_band_eV": 0.72, "below_conduction_band_eV": 2.18}, {"charges": "0/-1", "above_valence_band_eV": 1.33, "below_conduction_band_eV": 1.57}], "formation_energy_with_fermi_level_at_valence_band_top_eV": {"+2": 4.32, "+1": 4.34, "0": 5.06, "-1": 6.39}, "formation_energy_with_fermi_level_in_mid_gap_eV": 4.94, "growth_for_these_energies": {"favours_the_defect": "most", "chemical_potentials_from_elements_at_0_K_eV": {"C": -0.03, "Sb": -1.2}, "in_equilibrium_with": ["solid CaB₆ from the Materials Project", "solid Ca₃(BO₃)₂ from the Materials Project", "solid CaO from the Materials Project", "solid CaB₂C₄ from our own calculations"]}, "unpaired_electrons": {"+2": 3, "+1": 2, "0": 1, "-1": 0}, "capture_of_a_carrier": {"charge_before": 0, "captures": "electron", "zero_phonon_line_eV": 1.57, "relaxation_energy_eV": 0.65, "mean_phonon_energy_meV": 39, "huang_rhys_factor": 16.6, "classical_barrier_to_nonradiative_capture_eV": 0.32, "emission_peak_if_radiative_eV": 0.91, "emission_width_at_300_K_eV": 0.47}}, "structure": {"cell": {"a": 5.132, "c": 12.781}, "sites": [["Ca", "2b", 0, 0, 0.25], ["Ca", "4f", "1/3", "2/3", 0.6135], ["Sb", "2a", 0, 0, 0], ["B", "2c", "1/3", "2/3", 0.25], ["O", "6h", 0.4879, 0.9758, 0.25]], "relaxed_in": "r²SCAN", "starting_structure": "a calculated one, made by putting other elements into a structure from the Materials Project or the Crystallography Open Database and relaxing it with the learned potential PET-OMat"}, "ground_state": {"method": "r²SCAN", "program": "our DFT code", "energy_above_hull_meV_per_atom": 0, "magnetic_order": "none"}, "notes_on_the_results": {"notes": ["Aligned by the mean electrostatic potential, HSE06's valence-band top lies 0.21 eV below r²SCAN's, and its conduction-band bottom 0.16 eV above r²SCAN's, whose gap is 2.53 eV with the supercell's settings. These values leave out spin–orbit coupling, which narrows the ground state's gap by 0.16 eV. Unless it is said below, a deep level stays put while those edges move, so its depth changes by that edge's shift.", "At a charge of −1, it has 6 Ca at 2.73 to 3.19 Å, where Sb had 8 Ca at 3.20 to 3.30 Å (of which 2 Ca are now 3.52 Å away), and lies 0.4 Å off the site. At a charge of 0, with one unpaired electron and 81% of the atoms' spin on one C, it has 5 Ca at 2.79 to 3.22 Å, where Sb had 8 Ca at 3.20 to 3.30 Å (of which 3 Ca are now 3.59 to 3.65 Å away), and lies 0.5 Å off the site. At a charge of +1, with two unpaired electrons and 86% of the atoms' spin on one C, it has 5 Ca at 2.93 to 3.18 Å, where Sb had 8 Ca at 3.20 to 3.30 Å (of which 3 Ca are now 3.61 to 3.74 Å away), and lies 0.4 Å off the site. At a charge of +2, with three unpaired electrons and 89% of the atoms' spin on one C, it has 7 Ca at 3.08 to 3.75 Å and 2 O at 3.71 to 3.74 Å, where Sb had 8 Ca at 3.20 to 3.30 Å (of which 1 Ca is now 3.80 Å away), and lies 0.4 Å off the site.", "At a charge of 0 the defect can capture an electron from the conduction-band bottom, which frees 1.57 eV. The atoms then move, by 2.9 amu^½ Å in mass-weighted distance, and give 0.65 eV to phonons, so the emission peaks at 0.91 eV. Of that relaxation, 0.28 eV is the correction for the cell's size, mostly for the ions' polarisation beyond it. The motion and its forces are only those within the cell. By the forces that set off that motion, the phonons' mean energy is 39 meV, and so the Huang–Rhys factor is 17. That makes the band 0.38 eV wide at half its height in the cold, and 0.47 eV at 300 K. The two states' parabolas cross 0.32 eV up, which is the classical barrier to capture without light. Any error in HSE06's gap passes into these energies. Stiff modes rule the phonons' mean energy, so the Huang–Rhys factor is a lower bound. In our tests in GaN, this method's emission peaks were 0.15 to 0.9 eV too low.", "That near the valence-band top, and at so high a charge, (+2/+1) may not lie in the gap at all, given the error of the correction for the cell's size.", "The level (+2/+1) lies inside r²SCAN's own valence band, and would leave the gap if it moved with that edge to HSE06's. By this method, the last hole at a charge of +2 is bound hardly more deeply, if at all, than one that traps itself in the perfect crystal, which gains perhaps 0.22 eV with its self-interaction avoided. So it may belong or pass to the host, and that charge may not be stable. Each charge's spin was chosen at a k-point that splits degenerate levels, and in PBEsol unless another came close there, so a higher one may be the true one. Only the nearest neighbours are listed, so longer bonds may be left out. HSE06 often makes so wide a gap too narrow, by a few tenths of an eV or, in the widest, by over 2 eV, so levels may lie further from one edge or both than is given, and one just inside the true gap may be missed. The edges' error also passes into the formation energies of charged states, and of those with a shallow or localised carrier."]}, "run_times": {"this_property": ["Our DFT code, r²SCAN single point (16 atoms, 50 k-points): 10 s on 4 vCPUs (Intel Xeon).", "Our DFT code, HSE06 single point with band energies (16 atoms, 50 k-points, bands at 1 k-point): 49 s on 16 vCPUs (Intel Xeon).", "Our DFT code, r²SCAN single point with band energies (16 atoms, 108 k-points, bands at 4 k-points): 16 s on 4 vCPUs (Intel Xeon).", "Our DFT code, r²SCAN DFPT Γ-point phonons, permittivity and Born charges with their ground state (16 atoms, 81 k-points, further k-points of its own for the field's response): 46 s on 16 vCPUs (AMD EPYC).", "pydefect, finite-size charge corrections, 22 runs: 2 to 3 s each on 4 vCPUs (Intel Xeon), summing to 48 s.", "Its runs, timed or not, include those on the perfect crystal, and any on an element, but not those behind its hull of competing phases."]}}